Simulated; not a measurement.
{"formula": "Rb2SrPbSb2", "space_group": "Ibam", "property": "electric field gradients and quadrupole couplings", "method": {"name": "r²SCAN+rVV10", "program": "dft", "known_error": "In our tests on 74 crystals, 83 quadrupole couplings of various elements lay typically 10% from the measured ones, and within 25% four times in five, though small ones can be far off."}, "notes": ["The gradients are for atoms at rest. Vzz is the tensor's principal value of largest size. A coupling is the size of eQVzz/h, for the isotope's tabulated quadrupole moment Q (Stone, IAEA, INDC(NDS)-0833, 2021).", "Spin–orbit coupling is left out, which can move the gradients at and beside Pb and Sb. In our tests it moved some heavy elements' by next to nothing, and Bi's in Bi₂Se₃ by over half.", "We haven't compared a gradient at Pb with measurement, so the known error doesn't cover it.", "The remaining notes are on the crystal's structure and ground state.", "Without spin–orbit coupling, the gap in r²SCAN+rVV10 of a compound of Pb, Bi or Po can be far wider than the real one, as it is in PbTe and Bi₂Te₃."], "caution": "Some of these results are doubtful; see the notes after them.", "structure": {"cell": {"a": 7.581, "b": 17.216, "c": 7.778}, "sites": [["Rb", "8j", 0.2237, 0.3203, 0], ["Sr", "4a", 0, 0, 0.25], ["Pb", "4b", 0.5, 0, 0.25], ["Sb", "8j", 0.2457, 0.6056, 0]], "relaxed_in": "r²SCAN+rVV10", "starting_structure": "a calculated one from the Alexandria database"}, "values": {"sites": {"Rb": {"Vzz_1e21_V_per_m2": -1.94, "asymmetry": 0.76, "isotope": "87Rb", "quadrupole_coupling_size_MHz": 6.27, "highest_NQR_line_MHz": 3.42}, "Sr": {"Vzz_1e21_V_per_m2": 2.37, "asymmetry": 0.39, "isotope": "87Sr", "quadrupole_coupling_size_MHz": 17.5, "highest_NQR_line_MHz": 2.88}, "Pb": {"Vzz_1e21_V_per_m2": -9.84, "asymmetry": 0.1}, "Sb": {"Vzz_1e21_V_per_m2": -18.6, "asymmetry": 0.99, "isotope": "121Sb", "quadrupole_coupling_size_MHz": 244, "highest_NQR_line_MHz": 64.6}}}, "ground_state": {"method": "r²SCAN+rVV10", "program": "dft", "energy_above_hull_meV_per_atom": 40, "magnetic_order": "none"}, "notes_on_the_results": {"notes": ["By Löwdin's projections, Sb's p orbital along the axis of Vzz holds 1.51 electrons, and the two across it 1.27 each on average. These counts move charge from anions to cations, so they compare only between sites with like neighbours, and to about 0.03 electron. In our tests such counts followed large changes of a gradient, but not always those of about 10%.", "Where the asymmetry is near 1, Vzz's sign and axis say little."]}, "run_times": {"this_property": ["r²SCAN+rVV10 single point with electric field gradients (12 atoms, 75 k-points): 43 s on 4 vCPUs (Intel Xeon).", "r²SCAN+rVV10 single point (12 atoms, 75 k-points): 48 s on 4 vCPUs (Intel Xeon).", "Together these used 6.1 vCPU-minutes."]}}